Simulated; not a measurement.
{"series": "Ions by the loss of Me from MgMeX, in the gas", "what_changes": "the ligand X", "about": "These values are gathered from the members' own records, and the series may have further members that aren't given here. A pair of members is compared in the methods that have both. The methods disagree on it if two put it in opposite orders, each by more than any stated margin, and it's otherwise too close to tell if one is within that margin. Signs are counted likewise. A percentage is null where the mean size is within the margin. Agreement between methods doesn't show that they're right.", "quantities": [{"quantity": "the threshold at 0 K of dissociative attachment, with the electron on what is lost, in eV", "methods_and_checks": ["A threshold is the least energy that an electron has to bring for the parts at rest, with no barrier or resonance calculated, and a negative one means that the step gives out energy. Single points in PySCF, in a triple-zeta basis with diffuse functions (quadruple zeta for CCSD(T)), on ωB97X-D3(BJ) structures, with a shared spin–orbit shift and, unless the value is vertical, zero-point energy. A member may never have been made. Each ion has the lowest form that any start reached. Other isomers weren't searched for, and may lie lower. Thresholds of attachment aren't checked against measurements."], "members": [{"member": "e⁻ + MgMe2 → MgMe + CH3⁻ (X = Me)", "ωB97M-V": 2.76, "PBE0-D3(BJ)": 2.63, "r²SCAN-D4": 2.57, "B2GP-PLYP-D3(BJ)": 2.69, "CCSD(T)": 2.7}, {"member": "e⁻ + MgMeCl → MgCl + CH3⁻ (X = Cl)", "ωB97M-V": 2.77, "PBE0-D3(BJ)": 2.66, "r²SCAN-D4": 2.59, "B2GP-PLYP-D3(BJ)": 2.68, "CCSD(T)": 2.69}, {"member": "e⁻ + MgMe(NH2) → Mg(NH2) + CH3⁻ (X = NH2, amido)", "ωB97M-V": 2.81, "PBE0-D3(BJ)": 2.67, "r²SCAN-D4": 2.59, "B2GP-PLYP-D3(BJ)": 2.71, "CCSD(T)": 2.7}, {"member": "e⁻ + MgMe(OH) → Mg(OH) + CH3⁻ (X = OH, hydroxo)", "ωB97M-V": 2.79, "PBE0-D3(BJ)": 2.66, "r²SCAN-D4": 2.58, "B2GP-PLYP-D3(BJ)": 2.7, "CCSD(T)": 2.69}], "agreement": {"margin": 0.05, "all methods": {"on_each_member's_sign": {"agree": 4, "disagree": 0}, "on_each_pair's_order": {"agree": 0, "disagree": 0, "too_close_to_tell": 6}}, "PBE0-D3(BJ) against ωB97M-V": {"on_each_member's_sign": {"agree": 4, "disagree": 0}, "on_each_pair's_order": {"agree": 0, "disagree": 0, "too_close_to_tell": 6}, "mean_difference": -0.127, "mean_absolute_difference_as_percent_of_the_mean_size": 4.6, "mean_absolute_difference_in_changes_between_members_as_percent_of_their_mean_size": null}, "r²SCAN-D4 against ωB97M-V": {"on_each_member's_sign": {"agree": 4, "disagree": 0}, "on_each_pair's_order": {"agree": 0, "disagree": 0, "too_close_to_tell": 6}, "mean_difference": -0.2, "mean_absolute_difference_as_percent_of_the_mean_size": 7.2, "mean_absolute_difference_in_changes_between_members_as_percent_of_their_mean_size": null}, "B2GP-PLYP-D3(BJ) against ωB97M-V": {"on_each_member's_sign": {"agree": 4, "disagree": 0}, "on_each_pair's_order": {"agree": 0, "disagree": 0, "too_close_to_tell": 6}, "mean_difference": -0.0875, "mean_absolute_difference_as_percent_of_the_mean_size": 3.1, "mean_absolute_difference_in_changes_between_members_as_percent_of_their_mean_size": null}, "CCSD(T) against ωB97M-V": {"on_each_member's_sign": {"agree": 4, "disagree": 0}, "on_each_pair's_order": {"agree": 0, "disagree": 0, "too_close_to_tell": 6}, "mean_difference": -0.0875, "mean_absolute_difference_as_percent_of_the_mean_size": 3.1, "mean_absolute_difference_in_changes_between_members_as_percent_of_their_mean_size": null}}}, {"quantity": "the threshold at 0 K of dissociative ionisation, in eV", "methods_and_checks": ["A threshold is the least energy that an electron has to bring for the parts at rest, with no barrier or resonance calculated, and a negative one means that the step gives out energy. Single points in PySCF, in a triple-zeta basis with diffuse functions (quadruple zeta for CCSD(T)), on ωB97X-D3(BJ) structures, with a shared spin–orbit shift and, unless the value is vertical, zero-point energy. A member may never have been made. Each ion has the lowest form that any start reached. Other isomers weren't searched for, and may lie lower. The check that follows covers only the members that are marked as within it. On 16 measured thresholds of dissociative ionisation (of halomethanes, three hydrides and three carbonyls), ωB97M-V is off by a mean of 0.25 eV (2.1%), which passes the limit of 3% that was set beforehand, as do its trends."], "members": [{"member": "e⁻ + MgMe2 → MgMe⁺ + CH3 + 2 e⁻ (X = Me)", "ωB97M-V": 9.34, "PBE0-D3(BJ)": 9.26, "r²SCAN-D4": 9.17, "B2GP-PLYP-D3(BJ)": 9.23, "CCSD(T)": 9.33}, {"member": "e⁻ + MgMeCl → MgCl⁺ + CH3 + 2 e⁻ (X = Cl)", "ωB97M-V": 10.45, "PBE0-D3(BJ)": 10.41, "r²SCAN-D4": 10.24, "B2GP-PLYP-D3(BJ)": 10.39, "CCSD(T)": 10.44}, {"member": "e⁻ + MgMe(NH2) → Mg(NH2)⁺ + CH3 + 2 e⁻ (X = NH2, amido)", "ωB97M-V": 9.85, "PBE0-D3(BJ)": 9.8, "r²SCAN-D4": 9.65, "B2GP-PLYP-D3(BJ)": 9.78, "CCSD(T)": 9.83}, {"member": "e⁻ + MgMe(OH) → Mg(OH)⁺ + CH3 + 2 e⁻ (X = OH, hydroxo)", "ωB97M-V": 10.17, "PBE0-D3(BJ)": 10.13, "r²SCAN-D4": 9.93, "B2GP-PLYP-D3(BJ)": 10.11, "CCSD(T)": 10.12}], "agreement": {"margin": 0.05, "all methods": {"on_each_member's_sign": {"agree": 4, "disagree": 0}, "on_each_pair's_order": {"agree": 6, "disagree": 0}}, "PBE0-D3(BJ) against ωB97M-V": {"on_each_member's_sign": {"agree": 4, "disagree": 0}, "on_each_pair's_order": {"agree": 6, "disagree": 0}, "mean_difference": -0.0525, "mean_absolute_difference_as_percent_of_the_mean_size": 0.5, "mean_absolute_difference_in_changes_between_members_as_percent_of_their_mean_size": 3.6}, "r²SCAN-D4 against ωB97M-V": {"on_each_member's_sign": {"agree": 4, "disagree": 0}, "on_each_pair's_order": {"agree": 6, "disagree": 0}, "mean_difference": -0.205, "mean_absolute_difference_as_percent_of_the_mean_size": 2.1, "mean_absolute_difference_in_changes_between_members_as_percent_of_their_mean_size": 6.0}, "B2GP-PLYP-D3(BJ) against ωB97M-V": {"on_each_member's_sign": {"agree": 4, "disagree": 0}, "on_each_pair's_order": {"agree": 6, "disagree": 0}, "mean_difference": -0.075, "mean_absolute_difference_as_percent_of_the_mean_size": 0.8, "mean_absolute_difference_in_changes_between_members_as_percent_of_their_mean_size": 4.4}, "CCSD(T) against ωB97M-V": {"on_each_member's_sign": {"agree": 4, "disagree": 0}, "on_each_pair's_order": {"agree": 6, "disagree": 0}, "mean_difference": -0.0225, "mean_absolute_difference_as_percent_of_the_mean_size": 0.2, "mean_absolute_difference_in_changes_between_members_as_percent_of_their_mean_size": 3.6}}}, {"quantity": "the threshold at 0 K of dissociative attachment, with the electron on what remains, in eV", "methods_and_checks": ["A threshold is the least energy that an electron has to bring for the parts at rest, with no barrier or resonance calculated, and a negative one means that the step gives out energy. Single points in PySCF, in a triple-zeta basis with diffuse functions (quadruple zeta for CCSD(T)), on ωB97X-D3(BJ) structures, with a shared spin–orbit shift and, unless the value is vertical, zero-point energy. A member may never have been made. Each ion has the lowest form that any start reached. Other isomers weren't searched for, and may lie lower. Thresholds of attachment aren't checked against measurements."], "members": [{"member": "e⁻ + MgMe2 → MgMe⁻ + CH3 (X = Me)", "ωB97M-V": 1.94, "PBE0-D3(BJ)": 1.75, "r²SCAN-D4": 1.7, "B2GP-PLYP-D3(BJ)": 1.85, "CCSD(T)": 1.81}, {"member": "e⁻ + MgMeCl → MgCl⁻ + CH3 (X = Cl)", "ωB97M-V": 1.21, "PBE0-D3(BJ)": 1.07, "r²SCAN-D4": 1.07, "B2GP-PLYP-D3(BJ)": 1.16, "CCSD(T)": 1.16}, {"member": "e⁻ + MgMe(NH2) → Mg(NH2)⁻ + CH3 (X = NH2, amido)", "ωB97M-V": 1.78, "PBE0-D3(BJ)": 1.6, "r²SCAN-D4": 1.55, "B2GP-PLYP-D3(BJ)": 1.7, "CCSD(T)": 1.66}, {"member": "e⁻ + MgMe(OH) → Mg(OH)⁻ + CH3 (X = OH, hydroxo)", "ωB97M-V": 1.66, "PBE0-D3(BJ)": 1.48, "r²SCAN-D4": 1.45, "B2GP-PLYP-D3(BJ)": 1.6, "CCSD(T)": 1.58}], "agreement": {"margin": 0.05, "all methods": {"on_each_member's_sign": {"agree": 4, "disagree": 0}, "on_each_pair's_order": {"agree": 6, "disagree": 0}}, "PBE0-D3(BJ) against ωB97M-V": {"on_each_member's_sign": {"agree": 4, "disagree": 0}, "on_each_pair's_order": {"agree": 6, "disagree": 0}, "mean_difference": -0.172, "mean_absolute_difference_as_percent_of_the_mean_size": 10.5, "mean_absolute_difference_in_changes_between_members_as_percent_of_their_mean_size": 6.5}, "r²SCAN-D4 against ωB97M-V": {"on_each_member's_sign": {"agree": 4, "disagree": 0}, "on_each_pair's_order": {"agree": 6, "disagree": 0}, "mean_difference": -0.205, "mean_absolute_difference_as_percent_of_the_mean_size": 12.4, "mean_absolute_difference_in_changes_between_members_as_percent_of_their_mean_size": 13.9}, "B2GP-PLYP-D3(BJ) against ωB97M-V": {"on_each_member's_sign": {"agree": 4, "disagree": 0}, "on_each_pair's_order": {"agree": 6, "disagree": 0}, "mean_difference": -0.07, "mean_absolute_difference_as_percent_of_the_mean_size": 4.2, "mean_absolute_difference_in_changes_between_members_as_percent_of_their_mean_size": 6.1}, "CCSD(T) against ωB97M-V": {"on_each_member's_sign": {"agree": 4, "disagree": 0}, "on_each_pair's_order": {"agree": 6, "disagree": 0}, "mean_difference": -0.095, "mean_absolute_difference_as_percent_of_the_mean_size": 5.8, "mean_absolute_difference_in_changes_between_members_as_percent_of_their_mean_size": 12.1}}}]}